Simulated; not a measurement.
{"formula": "Zn4SeS3", "space_group": "R3m", "property": "band gap", "method": {"name": "HSE06, without phonons or spin–orbit coupling, but for the values that name the coupling", "program": "dft", "known_error": "In our tests on 150 semiconductors to which it gave 1 to 4 eV, HSE06 missed the measured gap by 0.3 eV on average, and was up to about 1 eV too narrow in ionic ones."}, "notes": ["The change that spin–orbit coupling makes to the gap is from HSE06 made self-consistent with it.", "In our tests on 16 gaps under 4 eV, HSE06 with the coupling was 0.2 eV narrower than measured on average, and it can be 1 eV narrower in an ionic crystal."], "values": {"band_gap_eV": 2.73, "gap_type": "direct", "valence_top_at": "Γ", "conduction_bottom_at": "Γ", "least_direct_gap_eV": 2.73, "band_gap_with_spin_orbit_eV": 2.6, "least_direct_gap_with_spin_orbit_eV": 2.6}, "structure": {"cell": {"a": 3.859, "c": 37.836}, "sites": [["Zn", "3a", 0, 0, 0], ["Zn", "3a", 0, 0, 0.2445], ["Zn", "3a", 0, 0, 0.4963], ["Zn", "3a", 0, 0, 0.748], ["Se", "3a", 0, 0, 0.3092], ["S", "3a", 0, 0, 0.0615], ["S", "3a", 0, 0, 0.558], ["S", "3a", 0, 0, 0.8097]], "relaxed_in": "r²SCAN", "starting_structure": "a calculated one from the Alexandria database"}, "ground_state": {"method": "r²SCAN", "program": "dft", "energy_above_hull_meV_per_atom": 9, "band_gap_eV": 2.14, "magnetic_order": "none"}, "run_times": {"this_property": ["HSE06 single point (8 atoms, 100 k-points): 10 min on 16 vCPUs (AMD EPYC).", "r²SCAN+SOC single point with band energies (8 atoms, 49 k-points, with a search for the band edges over many further k-points): 71 s on 16 vCPUs (Intel Xeon).", "HSE06+SOC single point (8 atoms, 100 k-points): 40 min on 16 vCPUs (AMD EPYC).", "Together these used 14 vCPU-hours."]}}